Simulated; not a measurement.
{"formula": "YNbO4", "space_group": "I4_1/a", "property": "shifts of the vibrations at Γ with pressure", "method": {"name": "harmonic modes at Γ, from force constants by perturbation theory in r²SCAN, in cells with 2% less and more volume, with the shape and atoms relaxed", "program": "Our DFT code, with our own scripts for the modes and their slopes", "known_error": "In our tests on 14 insulators without moments, half of 62 measured slopes, all under 10 cm⁻¹ per GPa, were met within 0.4, and nine in ten within 1.1."}, "notes": ["A Grüneisen parameter is −d ln ν/d ln V, and a slope is that times the frequency over the bulk modulus, both at zero pressure and 0 K.", "In our tests, two codes' Grüneisen parameters differed by up to 0.15 for lines above 170 cm⁻¹, and mostly by up to 0.4 for those from 90 to 150, and none under 90 was compared. For a line near 90 cm⁻¹ that pressure softens fast, they were −5.9 and −4.4.", "Polar modes are taken at their transverse frequencies.", "Wavevectors q are in the reciprocal axes of the conventional cell.", "The remaining notes are on the crystal's structure and ground state.", "A measured crystal that otherwise matches it is reported with a distortion to a lower symmetry, which the calculated one lacks.", "In a wide-gap oxide of Ti, V, Nb, Ta, Mo or W, the gap in r²SCAN is typically 0 to 15% below the measured edge of absorption, by our tests."], "caution": "Some of these results are doubtful; see the notes after them.", "structure": {"origin_choice": 2, "cell": {"a": 5.198, "c": 10.983}, "sites": [["Y", "4a", 0, 0.25, 0.125], ["Nb", "4b", 0, 0.25, 0.625], ["O", "16f", 0.1774, 0, 0.2853]], "relaxed_in": "r²SCAN", "starting_structure": "a calculated one from the Materials Project"}, "values": {"highest_mode_slope_cm-1_per_GPa": 1.9, "highest_mode_gruneisen_parameter": 0.32, "least_gruneisen_parameter_of_modes_from_50_cm-1": -1.9, "modes": [{"frequency_cm-1": 110, "symmetry": "Bg", "allowed_in": "Raman", "gruneisen_parameter": 0.0, "slope_cm-1_per_GPa": 0.0, "kinetic_energy_and_motion": "Nb 65%, O 26%; shifts NbO₄ groups"}, {"frequency_cm-1": 135, "symmetry": "Eu", "allowed_in": "infrared", "gruneisen_parameter": -1.9, "slope_cm-1_per_GPa": -1.8, "kinetic_energy_and_motion": "O 88%; bends NbO₄ groups"}, {"frequency_cm-1": 150, "symmetry": "Au", "allowed_in": "infrared", "gruneisen_parameter": 0.3, "slope_cm-1_per_GPa": 0.4, "kinetic_energy_and_motion": "Nb 41%, O 34%, Y 24%; bends NbO₄ groups"}, {"frequency_cm-1": 153, "symmetry": "Eg", "allowed_in": "Raman", "gruneisen_parameter": 1.3, "slope_cm-1_per_GPa": 1.4, "kinetic_energy_and_motion": "Y 53%, Nb 37%"}, {"frequency_cm-1": 202, "symmetry": "Eg", "allowed_in": "Raman", "gruneisen_parameter": 1.91, "slope_cm-1_per_GPa": 2.8, "kinetic_energy_and_motion": "Y 44%, Nb 34%, O 22%"}, {"frequency_cm-1": 211, "symmetry": "Bg", "allowed_in": "Raman", "gruneisen_parameter": 2.17, "slope_cm-1_per_GPa": 3.3, "kinetic_energy_and_motion": "Y 86%"}, {"frequency_cm-1": 219, "symmetry": "Eu", "allowed_in": "infrared", "gruneisen_parameter": 2.01, "slope_cm-1_per_GPa": 3.2, "kinetic_energy_and_motion": "Y 61%, Nb 24%, O 15%"}, {"frequency_cm-1": 223, "symmetry": "Au", "allowed_in": "infrared", "gruneisen_parameter": 1.08, "slope_cm-1_per_GPa": 1.7, "kinetic_energy_and_motion": "O 60%, Y 38%"}, {"frequency_cm-1": 239, "symmetry": "Ag", "allowed_in": "Raman", "gruneisen_parameter": 1.45, "slope_cm-1_per_GPa": 2.5, "kinetic_energy_and_motion": "O 100%; turns NbO₄ groups"}, {"frequency_cm-1": 277, "symmetry": "Bu", "allowed_in": "neither Raman nor infrared", "gruneisen_parameter": 0.05, "slope_cm-1_per_GPa": 0.1, "kinetic_energy_and_motion": "O 100%; turns NbO₄ groups"}, {"frequency_cm-1": 316, "symmetry": "Ag", "allowed_in": "Raman", "gruneisen_parameter": 1.09, "slope_cm-1_per_GPa": 2.5, "kinetic_energy_and_motion": "O 100%; bends NbO₄ groups"}, {"frequency_cm-1": 344, "symmetry": "Bg", "allowed_in": "Raman", "gruneisen_parameter": 1.4, "slope_cm-1_per_GPa": 3.5, "kinetic_energy_and_motion": "O 84%; bends NbO₄ groups"}, {"frequency_cm-1": 349, "symmetry": "Eu", "allowed_in": "infrared", "gruneisen_parameter": 1.94, "slope_cm-1_per_GPa": 4.9, "kinetic_energy_and_motion": "O 94%; turns NbO₄ groups"}, {"frequency_cm-1": 351, "symmetry": "Eg", "allowed_in": "Raman", "gruneisen_parameter": 1.75, "slope_cm-1_per_GPa": 4.4, "kinetic_energy_and_motion": "O 86%; turns NbO₄ groups"}, {"frequency_cm-1": 430, "symmetry": "Eg", "allowed_in": "Raman", "gruneisen_parameter": 1.49, "slope_cm-1_per_GPa": 4.6, "kinetic_energy_and_motion": "O 98%; bends NbO₄ groups"}, {"frequency_cm-1": 446, "symmetry": "Bg", "allowed_in": "Raman", "gruneisen_parameter": 1.39, "slope_cm-1_per_GPa": 4.5, "kinetic_energy_and_motion": "O 98%; bends NbO₄ groups"}, {"frequency_cm-1": 460, "symmetry": "Au", "allowed_in": "infrared", "gruneisen_parameter": 1.04, "slope_cm-1_per_GPa": 3.5, "kinetic_energy_and_motion": "O 92%; bends NbO₄ groups"}, {"frequency_cm-1": 531, "symmetry": "Bu", "allowed_in": "neither Raman nor infrared", "gruneisen_parameter": 1.43, "slope_cm-1_per_GPa": 5.5, "kinetic_energy_and_motion": "O 100%; bends NbO₄ groups"}, {"frequency_cm-1": 639, "symmetry": "Au", "allowed_in": "infrared", "gruneisen_parameter": 0.57, "slope_cm-1_per_GPa": 2.6, "kinetic_energy_and_motion": "O 88%; stretches Nb–O antisymmetrically"}, {"frequency_cm-1": 642, "symmetry": "Eu", "allowed_in": "infrared", "gruneisen_parameter": 0.5, "slope_cm-1_per_GPa": 2.3, "kinetic_energy_and_motion": "O 77%, Nb 22%; stretches Nb–O antisymmetrically"}, {"frequency_cm-1": 692, "symmetry": "Eg", "allowed_in": "Raman", "gruneisen_parameter": 0.66, "slope_cm-1_per_GPa": 3.3, "kinetic_energy_and_motion": "O 85%; stretches Nb–O antisymmetrically"}, {"frequency_cm-1": 722, "symmetry": "Bg", "allowed_in": "Raman", "gruneisen_parameter": 0.45, "slope_cm-1_per_GPa": 2.3, "kinetic_energy_and_motion": "O 80%, Nb 19%; stretches Nb–O antisymmetrically"}, {"frequency_cm-1": 798, "symmetry": "Bu", "allowed_in": "neither Raman nor infrared", "gruneisen_parameter": 0.44, "slope_cm-1_per_GPa": 2.5, "kinetic_energy_and_motion": "O 100%; stretches Nb–O symmetrically"}, {"frequency_cm-1": 801, "symmetry": "Ag", "allowed_in": "Raman", "gruneisen_parameter": 0.32, "slope_cm-1_per_GPa": 1.9, "kinetic_energy_and_motion": "O 100%; stretches Nb–O symmetrically"}], "bulk_modulus_GPa": 139, "percent_change_of_axes_for_1_percent_of_volume": {"a": 0.27, "c": 0.46}}, "ground_state": {"method": "r²SCAN", "program": "our DFT code", "energy_above_hull_meV_per_atom": 0, "magnetic_order": "none"}, "repeats": [{"of": "the vibrations' shifts with pressure", "report": ["The three cells' force constants were calculated again, by displacements in VASP with r²SCAN, which gives a Grüneisen parameter of −1.88 at 135 cm⁻¹ and 0.33 at 802 cm⁻¹. The strained cells and the bulk modulus are the first calculation's, and weren't repeated."]}], "notes_on_the_results": {"notes": ["Its harmonic spectrum, by frozen waves, leaves it unsettled whether any mode is imaginary. The lowest came out at 10i cm⁻¹ at q = (3/8, 1/8, 0)."]}, "run_times": {"this_property": ["Our DFT code, r²SCAN relaxation in a fixed cell, 5 runs (12 atoms, 245 k-points): from 6 s (1 step) to 10 s (4 steps) on 16 vCPUs (AMD EPYC), summing to 39 s.", "Our DFT code, r²SCAN DFPT Γ-point phonons with their ground state, 3 runs (12 atoms, 75 k-points): 13 to 16 s each on 16 vCPUs (AMD EPYC), summing to 45 s.", "Together these used 22 vCPU-minutes."]}}